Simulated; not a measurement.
{"formula": "Rh2IrPt", "space_group": "P4/mmm", "property": "plasma frequency and Fermi velocity", "method": {"name": "r²SCAN", "program": "The DFT code and BoltzTraP2 26.3.1", "known_error": "In our tests on 28 metals, its plasma frequencies missed the measured ones by 13% in the median and were mostly too high, most of all in the magnets Fe and FeSn, at 1.7 and 2.6 times the measured."}, "notes": ["BoltzTraP2 interpolated the bands from 819 irreducible k-points. The sums over the Fermi surface are at 300 K, without spin–orbit coupling. The plasma frequency is Drude's, unscreened. All electrons are taken to have one mean free path λ, which isn't calculated. Correlations that make electrons heavier are left out."], "structure": {"cell": {"a": 2.713, "c": 7.73}, "sites": [["Rh", "2g", 0, 0, 0.2405], ["Ir", "1c", 0.5, 0.5, 0], ["Pt", "1d", 0.5, 0.5, 0.5]], "relaxed_in": "r²SCAN", "starting_structure": "a calculated one from the Alexandria database"}, "values": {"plasma_frequency_eV": 7.7, "rms_fermi_velocity_1e5_m_per_s": 5.55, "resistivity_times_mean_free_path_1e-16_ohm_m2": 4.89, "lowest_plasma_frequency_eV": 6.68, "highest_plasma_frequency_eV": 8.17, "resistivity_times_mean_free_path_along_best_axis_1e-16_ohm_m2": 4.34, "resistivity_times_mean_free_path_along_worst_axis_1e-16_ohm_m2": 6.59}, "ground_state": {"method": "r²SCAN", "program": "dft", "energy_above_hull_meV_per_atom": 0, "magnetic_order": "none"}, "notes_on_the_results": {"notes": ["The plasma frequency is 8.17 eV in the ab plane and 6.68 along c, with a root mean square of 7.70. On their own k-mesh, these sums have 1.05 states per eV and atom at the Fermi level.", "The resistivity times λ is 4.34 × 10⁻¹⁶ Ω m² in the ab plane and 6.59 along c, with a harmonic mean of 4.89."]}, "run_times": {"this_property": ["r²SCAN single point with band energies, 5 runs (4 atoms, 768 k-points): from 10 s (bands at 140 k-points) to 18 s (bands at 819 k-points) on 4 vCPUs (AMD EPYC), summing to 65 s.", "BoltzTraP2, band interpolation and Boltzmann transport, 3 runs (4 atoms, 12 bands): from 19 s (140 irreducible k-points) to 25 s (819 irreducible k-points) on 4 vCPUs (AMD EPYC), summing to 64 s.", "Together these used 8.6 vCPU-minutes."]}}